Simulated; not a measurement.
{"formula": "Ba2CrO3Cl", "space_group": "P4/nmm", "property": "relaxed structure and formation energy", "method": {"name": "r²SCAN+U (U = 1 eV on Cr)", "program": "dft", "known_error": "On oxides and halides with a U in our tests, it missed measured formation enthalpies by 0.03 eV per atom and volumes by 1% on average. Its competing phases and elements may have used any of our builds. Put on one zero, their energies agreed within 0.13 meV per atom in nine of ten, but about one magnetic run in fifty ended in another state."}, "notes": ["A learned potential took the relaxation's first steps, and DFT finished it. No distortion of lower symmetry was looked for, except any that an order of spins or orbitals brings, so the crystal may be unstable against one.", "The hull is built from a list of measured and predicted phases of these elements, in the same method. Most of those were relaxed by a learned potential and then loosely by DFT, which in a few left the potential's cell as it was.", "The energies of the metals with a U, and of O₂, F₂ and Cl₂, each have a shift that is fitted to measured formation enthalpies.", "A label such as Ba1 counts that element's sites, in the structure's order.", "The formation energy is relative to bcc Ba, Cr's fitted energy, O₂'s fitted energy and Cl₂'s fitted energy.", "Our list of phases has no other structure of this formula, so none was compared.", "In our tests on oxides, the gap in r²SCAN with a U missed measured ones by 0.5 eV on average, and was about as often too wide as too narrow.", "r²SCAN+U can choose the wrong magnetic order, or give one to a crystal that really has none."], "caution": "Some of these results are doubtful; see the notes after them.", "structure": {"origin_choice": 2, "cell": {"a": 4.063, "c": 15.013}, "sites": [["Ba", "2c", 0.25, 0.25, 0.0956], ["Ba", "2c", 0.25, 0.25, 0.3445], ["Cr", "2c", 0.25, 0.25, 0.7916], ["O", "2c", 0.25, 0.25, 0.9162], ["O", "4f", 0.75, 0.25, 0.2266], ["Cl", "2c", 0.25, 0.25, 0.577]], "relaxed_in": "r²SCAN+U (U = 1 eV on Cr)", "before_relaxation": {"source": "a calculated one from the Open Quantum Materials Database", "space_group": "P4/nmm", "origin_choice": 2, "cell": {"a": 4.089, "c": 14.968}, "sites": [["Ba", "2c", 0.25, 0.25, 0.0962], ["Ba", "2c", 0.25, 0.25, 0.3473], ["Cr", "2c", 0.25, 0.25, 0.7901], ["O", "2c", 0.25, 0.25, 0.9175], ["O", "4f", 0.75, 0.25, 0.2288], ["Cl", "2c", 0.25, 0.25, 0.5754]]}}, "values": {"formation_energy_eV_per_atom": -2.773, "energy_above_hull_meV_per_atom": 0, "band_gap_eV": 1.9, "gap_is_direct": false, "least_direct_gap_eV": 2.03, "density_g_per_cm3": 5.5, "volume_Å3_per_atom": 17.7, "magnetic_order": "antiferromagnetic", "kind_of_order_is_decided_in_this_method": false, "net_moment_μB_per_formula_unit": 0.0, "dimensions_of_bonding": 3, "is_polar": false, "nearest_neighbours_Å": {"Cr–O": 1.87, "Ba–O": 2.69, "Ba–Cl": 3.11}, "neighbours": {"Ba1": "9 O (1 at 2.69, 4 at 2.83 and 4 at 2.88 Å)", "Ba2": "4 O at 2.69 Å and 5 Cl (4 at 3.11 and 1 at 3.49 Å)", "Cr": "5 O (1 at 1.87 and 4 at 2.05 Å) and 1 Cl at 3.22 Å [CrO₅ square pyramid]", "O1": "1 Cr at 1.87 Å and 5 Ba (1 at 2.69 and 4 at 2.88 Å)", "O2": "2 Cr at 2.05 Å (165° apart) and 4 Ba (2 at 2.69 and 2 at 2.83 Å)", "Cl": "5 Ba (4 at 3.11 and 1 at 3.49 Å) and 1 Cr at 3.22 Å"}, "shortest_distances_of_other_pairs_Å": {"Ba–Cr": 3.33, "Ba–Ba": 3.74}, "lowest_mixture_of_other_formulas": [{"formula": "Ba3Cr2O6", "space_group": "R-3c", "share_of_atoms": 0.393, "formation_energy_eV_per_atom": -2.703, "structure_is_by_analogy": true}, {"formula": "Ba2OCl2", "space_group": "Ibam", "share_of_atoms": 0.357, "formation_energy_eV_per_atom": -2.955, "structure_is_by_analogy": true}, {"formula": "BaCr2O4", "space_group": "Pmmn", "share_of_atoms": 0.25, "formation_energy_eV_per_atom": -2.611, "structure_is_from": "the Materials Project"}], "energy_above_that_mixture_meV_per_atom": -3}, "notes_on_the_results": {"notes": ["Through its 9 O, Ba1 shares faces with 5 Ba and 4 Cr, edges with 4 Ba, and corners with 8 Ba and 1 Cr. Through its 4 O and 5 Cl, Ba2 shares faces with 5 Ba and 4 Cr, edges with 4 Ba, and corners with 8 Ba and 1 Cr. Through its 5 O and 1 Cl, Cr shares faces with 8 Ba, and corners with 2 Ba and 4 Cr (Cr–O–Cr 165°).", "The magnetic order is undecided, since the lowest states are too close to rank with confidence.", "Occupations of the d shells' natural orbitals, out of 1 for each spin, with U = 1 eV on Cr: Cr, majority 0.99, 0.98 × 2, 0.33, 0.30 and minority 0.22 × 2, 0.12 × 2, 0.10.", "The band gap is indirect, from A to Z. The least direct gap lies at A."]}, "run_times": {"relaxation_and_ground_state": ["The learned potential PET-OMat, first guess at the structure, which DFT may not use (14 atoms): 11 s on 4 vCPUs (Intel Xeon).", "r²SCAN+U single point, 11 runs: from 8 s (14 atoms, 32 k-points, spin-polarised, light settings) to 32 s (28 atoms, 32 k-points, spin-polarised, light settings) on 4 vCPUs, summing to 3.0 min.", "r²SCAN+U single point, 3 runs (spin-polarised): from 5 s (14 atoms, 243 k-points) to 40 s (28 atoms, 100 k-points) on 16 vCPUs, summing to 61 s.", "r²SCAN+U relaxation (14 atoms, 32 k-points, spin-polarised, 6 steps): 26 s on 4 vCPUs (Intel Xeon).", "r²SCAN+U relaxation (28 atoms, 16 k-points, spin-polarised, 5 steps): 15 s on 16 vCPUs (Intel Xeon).", "r²SCAN+U single point with band energies, 2 runs (14 atoms, 200 k-points, spin-polarised): 23 s (bands at 16 k-points) and 51 s (bands at 42 k-points) on 16 vCPUs (Intel Xeon).", "Together these used 55 vCPU-minutes."]}}